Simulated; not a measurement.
{"formula": "Rh2RuIrSe8", "space_group": "P2/m", "property": "optical response and colour of a metal", "method": {"name": "r²SCAN", "program": "dft", "known_error": "In our tests on 21 metals, its reflectance near 633 nm missed the measured one by 4 percentage points in the median, but by 19 to 28 in copper, TiN and AuAl₂, and in an earlier test by 38 in VN."}, "notes": ["The spectrum is that of independent particles, without local fields or spin–orbit coupling. The free electrons' damping isn't calculated, but taken as 0.1 eV. The transitions between bands are smeared by 0.1 eV, and their lifetimes, which would smooth peaks and dips, are left out.", "A reflectance is a flat surface's at normal incidence, and the colour is that of its mirror reflection in daylight. They and ε are means over polarisations. The film is free-standing and has that mean ε, and the sunlight is AM1.5G. The sphere is far smaller than the wavelength, and a value for a range is a mean over photon energy.", "The lowest plasmon is taken as the first energy at which ε₁ rises through zero with an ε₂ under 2, or under 5 if that zero is sharp. The strongest peak of energy loss can lie far higher. Over 8 eV ε₁ often grazes zero, so the plasmon can be many eV wide, and another zero could have counted. Its energy hasn't been tested against measurement."], "values": {"unscreened_plasma_energy_of_free_electrons_eV": 3.22, "least_unscreened_plasma_energy_over_polarisations_eV": 3.11, "polarisation_of_plasmon_and_onset": "none, as they are those of the mean ε", "lowest_plasmon_eV": 21.71, "interband_onset_eV": null, "reflectance_percent": {"450 nm": 48, "550 nm": 46, "633 nm": 42, "650 nm": 42}, "permittivity_at_633_nm": {"ε1": 16, "ε2": 12}, "interband_ε2": {"0.5 eV": 21, "0.75 eV": 15, "1 eV": 13, "1.25 eV": 7.0, "1.5 eV": 7.7, "2 eV": 13, "3 eV": 19, "5 eV": 8.6}, "colour_CIELAB": {"L*": 73, "a*": -2, "b*": -3, "C*": 4}, "sunlight_absorbed_by_an_opaque_piece_percent": 55, "daylight_through_a_10_nm_film_percent": 25, "width_of_hyperbolic_range_eV": 0.0, "absorption_of_a_small_sphere_in_water_um2_per_um3": {"400 to 700 nm": 8.5, "700 to 1350 nm": 6.7}, "mean_interband_ε2_from_800_to_2500_nm": 12}, "structure": {"cell": {"a": 5.041, "b": 7.599, "c": 5.996, "beta": 90.27}, "sites": [["Rh", "2i", 0, 0.2489, 0], ["Ru", "1g", 0.5, 0, 0.5], ["Ir", "1h", 0.5, 0.5, 0.5], ["Se", "2m", 0.2887, 0, 0.8713], ["Se", "2n", 0.2848, 0.5, 0.8734], ["Se", "4o", 0.2202, 0.248, 0.372]], "relaxed_in": "r²SCAN", "starting_structure": "a calculated one from the Alexandria database"}, "ground_state": {"method": "r²SCAN", "program": "dft", "energy_above_hull_meV_per_atom": 71, "magnetic_order": "none"}, "notes_on_the_results": {"notes": ["The free electrons' plasma energy is 3.22 eV (3.3 along b, 3.2 at 25° from c and 3.1 at 25° from a). The mean ε₁ first rises through zero at 1.10 eV, but with an ε₂ of 9.7 that is too damped to count as a plasmon. The lowest zero that is sharp, or has little loss, is the plasmon at 21.71 eV.", "Up to 8 eV, the mean ε₂ of the transitions between bands has a local peak of 19 at 2.7 eV. It is already over 1 at 0.3 eV, the lowest energy that is looked at, so no onset is given. A clear window, in which it stays under 1 just above the plasmon, is looked for only where the plasmon lies under 5 eV.", "At 633 nm, depending on the polarisation, the reflectance runs from 39 to 47%, a contrast of 8 points.", "Between 0.5 and 5 eV, a small sphere of it in water absorbs with its most prominent peak at 1.09 eV, where its cross-section for each volume is 10 μm² per μm³ and ε is 0.64 + 7.5i for the polarisation that absorbs most. By 5 eV that cross-section has risen further, to 64. The sphere's plasmon needs ε₁ near −3.5 and a small ε₂.", "From 6.54 eV to 8 eV, the highest that is looked at, ε₁ is negative for one polarisation and positive for another, and that is the widest of several such stretches. But to count as hyperbolic it has to be larger in size than ε₂ in both, and no such range is 0.05 eV wide. Within that stretch it comes nearest at 7.64 eV, where ε is −0.69 + 4.1i at 11° from a and 1.4 + 4.5i along b."]}, "run_times": {"this_property": ["r²SCAN single point with independent-particle optics (12 atoms, 240 k-points, 120-point k-mesh for the optics, 187 bands, k·p interpolation between the k-points): 41 s on 16 vCPUs (AMD EPYC)."]}}